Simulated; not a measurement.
{"formula": "Zr2Ir2SbAs", "space_group": "Pm", "property": "relaxed structure and formation energy", "method": {"name": "r²SCAN", "program": "our DFT code", "known_error": "On compounds other than oxides and halides in our tests, it missed measured formation enthalpies by 0.06 eV per atom and volumes by 1.6% on average. Its competing phases and elements may have used any of our builds. Put on one zero, their energies agreed within 0.13 meV per atom in nine of ten, but about one magnetic run in fifty ended in another state."}, "notes": ["A learned potential took the relaxation's first steps, and DFT finished it. No distortion of lower symmetry was looked for, except any that an order of spins or orbitals brings, so the crystal may be unstable against one.", "The values with spin–orbit coupling rest on a further run, with no atom moved. All the others leave it out. In our tests on six compounds, our DFT code and VASP differed by 0.01 eV per atom on average in the coupling's effect on the formation energy.", "The hull is built from a list of measured and predicted phases of these elements, in the same method. Most of those were relaxed by a learned potential and then loosely by DFT, which in a few left the potential's cell as it was.", "In our tests the cohesive energies of 22 transition metals missed by 0.4 eV per atom on average, and a compound carries its elements' errors in proportion.", "A label such as Zr1 counts that element's sites, in the structure's order.", "Our list of phases has no other structure of this formula, so none was compared.", "With spin–orbit coupling a gap in r²SCAN is usually too narrow, so it needn't be nearer the real one than the gap without."], "caution": "Some of these results are doubtful; see the notes after them.", "values": {"formation_energy_eV_per_atom": -1.069, "energy_above_hull_meV_per_atom": 16, "cohesive_energy_eV_per_atom": 6.24, "band_gap_eV": 1.07, "gap_is_direct": true, "least_direct_gap_eV": 1.07, "density_g_per_cm3": 10.48, "volume_Å3_per_atom": 20.16, "magnetic_order": "none", "formation_energy_with_spin_orbit_eV_per_atom": -1.056, "band_gap_with_spin_orbit_eV": 0.89, "least_direct_gap_with_spin_orbit_eV": 0.89, "dimensions_of_bonding": 3, "is_polar": true, "nearest_neighbours_Å": {"Zr–Ir": 2.63, "Ir–As": 2.64, "Ir–Sb": 2.7}, "neighbours": {"Zr1 and Zr5": "4 Ir at 2.67 to 2.80 Å, 3 As at 3.07 to 3.10 Å and 3 Sb at 3.15 to 3.18 Å", "Zr2 and Zr6": "4 Ir at 2.63 to 2.75 Å, 2 Sb at 3.10 to 3.13 Å and 4 As at 3.09 to 3.12 Å", "Zr3": "4 Ir (2 at 2.65 and 2 at 2.69 Å), 5 As (1 at 3.06, 2 at 3.10 and 2 at 3.11 Å) and 1 Sb at 3.15 Å", "Zr4 and Zr8": "4 Ir at 2.67 to 2.75 Å, 2 As at 3.09 to 3.14 Å and 4 Sb at 3.11 to 3.16 Å", "Zr7": "4 Ir (2 at 2.70 and 2 at 2.73 Å), 1 As at 3.07 Å and 5 Sb (4 at 3.12 and 1 at 3.17 Å)", "Ir1, Ir2 and Ir5": "4 Zr at 2.63 to 2.70 Å, 3 As at 2.65 to 2.71 Å and 1 Sb at 2.73 to 2.75 Å", "Ir3": "4 Sb (3 at 2.70 and 1 at 2.71 Å) and 4 Zr (2 at 2.73, 1 at 2.75 and 1 at 2.78 Å)", "Ir4, Ir6 and Ir7": "4 Zr at 2.67 to 2.75 Å, 2 As at 2.64 to 2.69 Å and 2 Sb at 2.72 to 2.73 Å", "Ir8": "1 As at 2.68 Å, 4 Zr (1 at 2.69, 2 at 2.70 and 1 at 2.80 Å) and 3 Sb (2 at 2.71 and 1 at 2.72 Å)", "Sb1, Sb2, Sb3 and Sb4": "4 Ir at 2.70 to 2.75 Å and 6 Zr at 3.10 to 3.18 Å", "As1, As2, As3 and As4": "4 Ir at 2.64 to 2.71 Å and 6 Zr at 3.06 to 3.14 Å"}, "lowest_mixture_of_other_formulas": [{"formula": "ZrIrAs", "space_group": "F-43m", "share_of_atoms": 0.5, "formation_energy_eV_per_atom": -1.063, "structure_is_from": "the Materials Project"}, {"formula": "ZrIrSb", "space_group": "F-43m", "share_of_atoms": 0.5, "formation_energy_eV_per_atom": -1.108, "structure_is_by_analogy": true}], "energy_above_that_mixture_meV_per_atom": 16}, "structure": {"cell": {"a": 10.792, "b": 4.408, "c": 10.792, "beta": 109.49}, "sites": [["Zr", "1a", 0, 0, 0], ["Zr", "1a", 0.2422, 0, 0.7452], ["Zr", "1a", 0.4895, 0, 0.4944], ["Zr", "1a", 0.7377, 0, 0.2504], ["Zr", "1b", 0.1228, 0.5, 0.3727], ["Zr", "1b", 0.3662, 0.5, 0.1248], ["Zr", "1b", 0.6126, 0.5, 0.8677], ["Zr", "1b", 0.8681, 0.5, 0.6249], ["Ir", "1a", 0.2448, 0, 0.4961], ["Ir", "1a", 0.4899, 0, 0.2494], ["Ir", "1a", 0.7418, 0, 0.9972], ["Ir", "1a", 0.9963, 0, 0.7514], ["Ir", "1b", 0.122, 0.5, 0.1243], ["Ir", "1b", 0.363, 0.5, 0.8688], ["Ir", "1b", 0.6135, 0.5, 0.6179], ["Ir", "1b", 0.864, 0.5, 0.3739], ["Sb", "1a", 0.4904, 0, 0.9969], ["Sb", "1a", 0.7422, 0, 0.7473], ["Sb", "1a", 0.9925, 0, 0.4972], ["Sb", "1b", 0.867, 0.5, 0.1228], ["As", "1a", 0.2443, 0, 0.2484], ["As", "1b", 0.1196, 0.5, 0.8727], ["As", "1b", 0.3671, 0.5, 0.6207], ["As", "1b", 0.6158, 0.5, 0.3738]], "relaxed_in": "r²SCAN", "before_relaxation": {"source": "a calculated one from the Open Quantum Materials Database", "space_group": "Pm", "cell": {"a": 10.858, "b": 4.433, "c": 10.858, "beta": 109.47}, "sites": [["Zr", "1a", 0, 0, 0], ["Zr", "1a", 0.2427, 0, 0.7464], ["Zr", "1a", 0.49, 0, 0.4952], ["Zr", "1a", 0.7387, 0, 0.2509], ["Zr", "1b", 0.1236, 0.5, 0.3734], ["Zr", "1b", 0.3668, 0.5, 0.1257], ["Zr", "1b", 0.6132, 0.5, 0.8685], ["Zr", "1b", 0.868, 0.5, 0.6249], ["Ir", "1a", 0.2455, 0, 0.4973], ["Ir", "1a", 0.4905, 0, 0.2503], ["Ir", "1a", 0.7425, 0, 0.9976], ["Ir", "1a", 0.9964, 0, 0.7515], ["Ir", "1b", 0.1224, 0.5, 0.1244], ["Ir", "1b", 0.3634, 0.5, 0.8702], ["Ir", "1b", 0.6137, 0.5, 0.6183], ["Ir", "1b", 0.8651, 0.5, 0.3743], ["Sb", "1a", 0.4913, 0, 0.9981], ["Sb", "1a", 0.7424, 0, 0.7476], ["Sb", "1a", 0.9934, 0, 0.4978], ["Sb", "1b", 0.8678, 0.5, 0.1233], ["As", "1a", 0.2444, 0, 0.2488], ["As", "1b", 0.1194, 0.5, 0.8731], ["As", "1b", 0.3677, 0.5, 0.6221], ["As", "1b", 0.6165, 0.5, 0.374]]}}, "notes_on_the_results": {"notes": ["Through its 1 to 5 As, each Zr shares faces with 0 to 2 Ir, edges with 0 to 8 Zr and 0 to 4 Ir, and corners with 5 to 12 Zr (Zr–As–Zr 90 to 180°) and 4 to 10 Ir. Through their 1 to 3 As, Ir1, Ir2 and Ir4 to Ir8 each share a face with 0 to 1 Zr, edges with 0 to 3 Zr, and corners with 6 to 9 Zr and 3 to 9 Ir (Ir–As–Ir 109 to 111°). That count leaves out Sb.", "The formation energy is relative to ω-Zr (lower in r²SCAN than its usual form), fcc Ir, rhombohedral Sb and black As (not its usual form).", "No moments survive from a start with parallel spins.", "The band gap is direct, at Γ.", "Its band edges weren't searched for again with spin–orbit coupling, so its gap with that may be too wide.", "Without spin–orbit coupling, a narrow gap in r²SCAN of a compound of Sb, Te, Hg or Tl can be too wide as well as too narrow."]}, "run_times": {"relaxation_and_ground_state": ["The learned potential PET-MAD, first guess at the structure, which DFT may not use (24 atoms): 12 s on 4 vCPUs (AMD EPYC).", "Our DFT code, r²SCAN single point, 2 runs (24 atoms): 22 s (24 k-points, spin-polarised) and 22 s (84 k-points) on 16 vCPUs (AMD EPYC).", "Our DFT code, r²SCAN single point (24 atoms, 16 k-points): 20 s on 4 vCPUs (AMD EPYC).", "Our DFT code, r²SCAN relaxation (24 atoms, 24 k-points, 5 steps): 23 s on 16 vCPUs (AMD EPYC).", "Our DFT code, r²SCAN single point with band energies (24 atoms, 24 k-points, bands at 57 k-points): 34 s on 16 vCPUs (AMD EPYC).", "Our DFT code, r²SCAN single point with band energies (24 atoms, 24 k-points, bands at 5 k-points): 33 s on 4 vCPUs (AMD EPYC).", "Our DFT code, r²SCAN+SOC single point with band energies (24 atoms, 16 k-points, bands at 12 k-points): 55 s on 16 vCPUs (AMD EPYC).", "Together these used 46 vCPU-minutes."]}}